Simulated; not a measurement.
{"formula": "Rb3ScTh2Te6", "space_group": "C2/m", "property": "relaxed structure and formation energy", "method": {"name": "r²SCAN+rVV10", "program": "our DFT code"}, "notes": ["A learned potential took the relaxation's first steps, and DFT finished it. No distortion of lower symmetry was looked for, except any that an order of spins or orbitals brings, so the crystal may be unstable against one.", "The values with spin–orbit coupling rest on a further run, with no atom moved. All the others leave it out. In our tests on ThN and ThTe, the coupling raised the formation energy by 0.01 eV per atom in our DFT code, but by 0.06 and 0.03 in VASP.", "The hull is built from a list of measured and predicted phases of these elements, in the same method. Most of those were relaxed by a learned potential and then loosely by DFT, which in a few left the potential's cell as it was.", "In our tests the cohesive energies of 22 transition metals missed by 0.4 eV per atom on average, and a compound carries its elements' errors in proportion.", "In our tests the cohesive energies of Th to Cm missed by up to 1 eV per atom.", "The states at the Fermi level are averaged over about 0.1 eV.", "A label such as Rb1 counts that element's sites, in the structure's order.", "The formation energy is relative to bcc Rb, hcp Sc (ferromagnetic in r²SCAN+rVV10, unlike the real metal; the moments lower that metal by about 40 meV per Sc atom), fcc Th and trigonal Te.", "Our list of phases has no other structure of this formula, so none was compared.", "Thorium has no stable isotope, so this crystal is radioactive."], "values": {"formation_energy_eV_per_atom": -1.402, "energy_above_hull_meV_per_atom": 32, "cohesive_energy_eV_per_atom": 4.27, "band_gap_eV": 0.0, "states_at_fermi_level_per_eV_per_atom": 0.58, "unenhanced_sommerfeld_coefficient_mJ_per_K2_per_mol_of_atoms": 1.36, "density_g_per_cm3": 5.81, "volume_Å3_per_atom": 36.46, "magnetic_order": "none", "formation_energy_with_spin_orbit_eV_per_atom": -1.397, "band_gap_with_spin_orbit_eV": 0.0, "states_at_fermi_level_with_spin_orbit_per_eV_per_atom": 0.57, "dimensions_of_bonding": 3, "is_polar": false, "nearest_neighbours_Å": {"Sc–Te": 3.01, "Th–Te": 3.16, "Rb–Te": 3.55}, "neighbours": {"Rb1": "6 Te (4 at 3.55 and 2 at 3.67 Å) [RbTe₆ octahedron, angles 73 to 107°]", "Rb2": "6 Te (2 at 3.56, 2 at 3.58 and 2 at 3.63 Å) [RbTe₆ octahedron, angles 73 to 105°]", "Sc": "6 Te (4 at 3.01 and 2 at 3.02 Å) [ScTe₆ octahedron]", "Th": "6 Te at 3.16 Å [ThTe₆ octahedron, angles 85 to 92°]", "Te1": "1 Sc at 3.02 Å, 2 Th at 3.16 Å and 3 Rb (2 at 3.58 and 1 at 3.67 Å)", "Te2": "1 Sc at 3.01 Å, 2 Th at 3.16 Å and 3 Rb (1 at 3.55, 1 at 3.56 and 1 at 3.63 Å)"}, "lowest_mixture_of_other_formulas": [{"formula": "Rb2ThTe3", "space_group": "C2/m", "share_of_atoms": 0.5, "formation_energy_eV_per_atom": -1.46, "structure_is_by_analogy": true}, {"formula": "RbScTe2", "space_group": "R-3m", "share_of_atoms": 0.333, "formation_energy_eV_per_atom": -1.474, "structure_is_by_analogy": true}, {"formula": "ThTe", "space_group": "Pm-3m", "share_of_atoms": 0.167, "formation_energy_eV_per_atom": -1.277, "structure_is_from": "the Materials Project"}], "energy_above_that_mixture_meV_per_atom": 32}, "structure": {"cell": {"a": 7.681, "b": 13.307, "c": 8.938, "beta": 106.7}, "sites": [["Rb", "2a", 0, 0, 0], ["Rb", "4g", 0, 0.3275, 0], ["Sc", "2d", 0, 0.5, 0.5], ["Th", "4h", 0, 0.1657, 0.5], ["Te", "4i", 0.2521, 0, 0.7084], ["Te", "8j", 0.2271, 0.3409, 0.7054]], "relaxed_in": "r²SCAN+rVV10", "before_relaxation": {"source": "a calculated one from the Alexandria database", "space_group": "C2/m", "cell": {"a": 7.733, "b": 13.393, "c": 9.068, "beta": 106.56}, "sites": [["Rb", "2a", 0, 0, 0], ["Rb", "4g", 0, 0.3285, 0], ["Sc", "2d", 0, 0.5, 0.5], ["Th", "4h", 0, 0.1659, 0.5], ["Te", "4i", 0.2502, 0, 0.705], ["Te", "8j", 0.2268, 0.3405, 0.7029]]}}, "notes_on_the_results": {"notes": ["Through its 6 Te, Sc shares edges with 6 Th. Through its 6 Te, Th shares edges with 3 Sc and 3 Th. That count leaves out Rb.", "No lower state came from starting with parallel or opposed spins. The first, coarse run had moments, which died in the relaxation."], "on_the_method": {"known_error": "On compounds with a large volume per atom in our tests, it missed measured formation enthalpies by 0.06 eV per atom and volumes by 1.7% on average. Its competing phases and elements may have used any of our builds. Put on one zero, their energies agreed within 0.13 meV per atom in nine of ten, but about one magnetic run in fifty ended in another state."}}, "run_times": {"relaxation_and_ground_state": ["The learned potential PET-MAD, first guess at the structure, which DFT may not use (12 atoms): 10 s on 4 vCPUs (AMD EPYC).", "Our DFT code, r²SCAN+rVV10 single point (12 atoms, 3×3×3 k-mesh, spin-polarised): 61 s on 4 vCPUs (Intel Xeon).", "Our DFT code, r²SCAN+rVV10 single point, 10 runs (light settings): from 5 s (12 atoms, 96 k-points) to 87 s (24 atoms, 40 k-points, spin-polarised) on 16 vCPUs, summing to 6.0 min.", "Our DFT code, r²SCAN+rVV10 relaxation, 3 runs (12 atoms): from 28 s (245 k-points, 2 steps) to 48 s (100 k-points, spin-polarised, 5 steps) on 16 vCPUs, summing to 1.8 min.", "Our DFT code, r²SCAN+rVV10 single point with band energies (12 atoms, 100 k-points, bands at 196 k-points): 85 s on 16 vCPUs (Intel Xeon).", "Our DFT code, r²SCAN+rVV10 single point with density of states (12 atoms, 48 k-points, 384-point k-mesh for the density of states): 19 s on 16 vCPUs (Intel Xeon).", "Our DFT code, r²SCAN+rVV10+SOC single point with density of states (12 atoms, 48 k-points, 384-point k-mesh for the density of states): 84 s on 16 vCPUs (Intel Xeon).", "Together these used 3.0 vCPU-hours."]}}